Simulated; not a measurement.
{"formula": "V2WO8", "space_group": "Cm", "property": "point defect", "of": {"defect": "interstitial H"}, "method": {"name": "r²SCAN supercell at one k-point, searched from several starting structures in PBEsol, corrected for its size, and set against HSE06's band edges", "program": "VASP 6.6.1, with our DFT code for the band edges and the permittivity, and pydefect 0.10.1 for the correction"}, "notes": ["Charges from +1 to −1 were calculated, in a supercell of 99 atoms whose images lie 11.0 Å apart. There, at one mean-value k-point, away from Γ, VASP relaxed ten defect structures with PBEsol, and then, with r²SCAN, the best at each charge that the defect held. A relaxation stops, often at its first step in the second functional, once it is predicted to gain under 4 meV more in the first or 8 meV in the second, and that gain is counted. One that runs out of steps may have up to 50 meV left. The size correction (after Kumagai and Oba) uses a static permittivity of 6 to 127 by axis.", "Only its likeliest places were calculated, so a lower one may have been missed. Only the nearest neighbours are listed, so longer bonds may be left out. In such a compound of V and W, HSE06's gap may be too wide as well as too narrow, and the levels' depths err with it. The edges' error also passes into the formation energies of charged states, and of those with a shallow or localised carrier.", "The remaining notes are on the crystal's structure and ground state.", "The gap in r²SCAN is typically 20 to 30% too narrow, by our tests."], "structure": {"cell": {"a": 18.967, "b": 3.665, "c": 4.107, "beta": 90.12}, "sites": [["V", "2a", 0, 0, 0], ["V", "2a", 0.3792, 0, 0.2066], ["W", "2a", 0.1899, 0, 0.0252], ["O", "2a", 0.0007, 0, 0.6158], ["O", "2a", 0.0908, 0, 0.0978], ["O", "2a", 0.1898, 0, 0.6052], ["O", "2a", 0.2884, 0, 0.1023], ["O", "2a", 0.3777, 0, 0.5907], ["O", "2a", 0.4806, 0, 0.0955], ["O", "2a", 0.6894, 0, 0.1147], ["O", "2a", 0.8981, 0, 0.112]], "relaxed_in": "r²SCAN", "starting_structure": "a calculated one from the Alexandria database"}, "values": {"host_band_gap_eV": 2.67, "stable_charges": [1, 0], "further_charges_may_be_stable": true, "transition_levels": [{"charges": "+1/0", "above_valence_band_eV": 2.44, "below_conduction_band_eV": 0.22, "kind": "electron localised at the defect"}], "formation_energy_with_fermi_level_at_valence_band_top_eV": {"+1": -2.26, "0": 0.18}, "formation_energy_with_fermi_level_in_mid_gap_eV": -0.93, "growth_for_these_energies": {"favours_the_defect": "most", "chemical_potentials_from_elements_at_0_K_eV": {"H": -0.86}, "in_equilibrium_with": ["the phases into which the crystal would decompose, in its place", "solid V₂O₅ from our own calculations", "solid H₂O from the Materials Project", "solid V₆O₁₃ from the Materials Project"]}, "unpaired_electrons": {"+1": 0, "0": 1}, "capture_of_a_carrier": {"charge_before": 0, "captures": "hole", "zero_phonon_line_eV": 2.44, "relaxation_energy_eV": 0.59, "mean_phonon_energy_meV": 81, "huang_rhys_factor": 7.3, "classical_barrier_to_nonradiative_capture_eV": 1.44, "emission_peak_if_radiative_eV": 1.85, "emission_width_at_300_K_eV": 0.54}}, "ground_state": {"method": "r²SCAN", "program": "our DFT code", "energy_above_hull_meV_per_atom": 25, "magnetic_order": "none"}, "notes_on_the_results": {"notes": ["Aligned by the mean electrostatic potential, HSE06's valence-band top lies 0.68 eV below r²SCAN's, and its conduction-band bottom 0.43 eV above r²SCAN's, whose gap is 1.55 eV with the supercell's settings. These values leave out spin–orbit coupling, which hardly changes the ground state's gap. Unless it is said below, a deep level stays put while those edges move, so its depth changes by that edge's shift.", "At the level (+1/0) the electron is localised on a single V (one with 6 O neighbours). Its energy is taken from the orbital that it fills, in the distorted cell with that orbital empty, since r²SCAN would spread it out, and moves with the conduction-band bottom from r²SCAN to HSE06. It isn't known whether the defect can turn negative, since no starting structure put a second electron into the first one's distortion.", "At a charge of +1, it has 1 O at 0.99 Å. At a charge of 0 the defect has the localised electron. 55% of its orbital is on one V, with 10% on one W and 8% on another V nearby. The first V's 6 bonds to O, of 1.60 to 2.54 Å, change by between −0.02 and +0.09 Å.", "These energies put the crystal 25 meV per atom above its competing phases of other formulas, which is within the functional's error, so it is taken as level with them, which narrows the chemical potentials' range or fixes them. From H₂ gas at 1000 K and 1 bar, whatever else that would form, H⁺ costs −2.41 eV with the Fermi level at the valence-band top.", "At a charge of 0 the defect can capture a hole from the valence-band top, which frees 2.44 eV. The atoms then move, by 1.7 amu^½ Å in mass-weighted distance, and give 0.59 eV to phonons, so the emission peaks at 1.85 eV. Of that relaxation, 0.29 eV is the correction for the cell's size, mostly for the ions' polarisation beyond it. The motion and its forces are only those within the cell. By the forces that set off that motion, the phonons' mean energy is 81 meV, and so the Huang–Rhys factor is 7.3. That makes the band 0.52 eV wide at half its height in the cold, and 0.54 eV at 300 K. The two states' parabolas cross 1.4 eV up, which is the classical barrier to capture without light. Any error in HSE06's gap passes into these energies. Stiff modes rule the phonons' mean energy, so the Huang–Rhys factor is a lower bound. The hole is taken from its band's edge, though by this method it first traps itself in this crystal, by 0.37 eV, which would lower the zero-phonon line by as much. In our tests in GaN, this method's emission peaks were 0.15 to 0.9 eV too low.", "H₂ and O₂ are taken as no richer than at 1000 K and 1 bar, and all else is at 0 K. Steam and hydrogen's other gaseous compounds are counted only as solids at 0 K, so in a crystal that hydrogen reduces easily the true formation energy is higher. With the Fermi level less than 2.26 eV above the valence-band top its energy is below zero, so it would form until it had pushed the Fermi level back."], "on_the_method": {"known_error": "This sort of defect wasn't checked systematically, but donors' levels deeper than 0.1 eV were 0.4 eV from measured ones on average, and anion vacancies' 0.6 eV; formation energies were 0.5 eV off for Schottky and Frenkel pairs, nearly all in halides, and a like calculation of neutral oxygen vacancies was 0.8 eV off."}}, "run_times": {"this_property": ["Our DFT code, r²SCAN single point (11 atoms, 60 k-points): 7 s on 4 vCPUs (AMD EPYC).", "Our DFT code, HSE06 single point with band energies (11 atoms, 64 k-points, bands at 5 k-points): 89 s on 16 vCPUs (AMD EPYC).", "Our DFT code, r²SCAN single point with band energies (11 atoms, 189 k-points, bands at 4 k-points): 16 s on 4 vCPUs (AMD EPYC).", "Our DFT code, r²SCAN DFPT Γ-point phonons, permittivity and Born charges with their ground state (11 atoms, 100 k-points, further k-points of its own for the field's response): 35 s on 16 vCPUs (AMD EPYC).", "Our DFT code, r²SCAN DFPT Γ-point phonons with their ground state (11 atoms, 432 k-points): 59 s on 16 vCPUs (AMD EPYC).", "pydefect, finite-size charge corrections, 15 runs: 2 to 4 s each on 4 vCPUs (Intel Xeon), summing to 43 s.", "Its runs, timed or not, include those on the perfect crystal, and any on an element, but not those behind its hull of competing phases."]}}